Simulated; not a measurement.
{"formula": "Rb2CaPaSe4", "space_group": "P2/m", "property": "effective masses", "method": {"name": "r²SCAN+rVV10 without spin–orbit coupling or phonons, as the bare bands' conductivity masses, averaged over each edge's carriers at 300 K", "program": "The DFT code and BoltzTraP2 26.3.1"}, "notes": ["A carrier's mass is the harmonic mean over directions.", "The distance to the next band is the least at one k-point, among the states within 0.1 eV of the edge.", "The moments are held in their order, which a real crystal may have lost at 300 K. Another order, even of nearly the same energy, can halve or double a heavy mass.", "Values are capped at 50 mₑ. A heavier mass is only rough, and the interpolation's noise can make it far too light.", "In reality an actinide's 5f bands are much changed by spin–orbit coupling and by correlation, which are left out, so the figures for any edge that is made of them are only a rough guide.", "The remaining notes are on the crystal's structure and ground state.", "Few compounds of Pa have been made, so a missing competing phase is likelier than usual.", "A partly filled 5f shell has several states in r²SCAN, and a calculation can end in one that is up to 0.1 eV per atom above the lowest, with another gap and another ranking of the magnetic orders.", "r²SCAN puts the filled 5f levels of protactinium too high and the empty ones too low, so the real gap may be much wider than r²SCAN's.", "With spin–orbit coupling a gap in r²SCAN+rVV10 is usually too narrow, so it needn't be nearer the real one than the gap without.", "r²SCAN+rVV10 can choose the wrong magnetic order, or give one to a crystal that really has none."], "caution": "Some of these results are doubtful; see the notes after them.", "structure": {"cell": {"a": 7.398, "b": 4.321, "c": 8.249, "beta": 107.47}, "sites": [["Rb", "1a", 0, 0, 0], ["Rb", "1e", 0.5, 0.5, 0], ["Ca", "1f", 0, 0.5, 0.5], ["Pa", "1g", 0.5, 0, 0.5], ["Se", "2m", 0.2453, 0, 0.6983], ["Se", "2n", 0.2756, 0.5, 0.3004]], "relaxed_in": "r²SCAN+rVV10", "starting_structure": "a calculated one from the Alexandria database"}, "values": {"electron_mass_mₑ": 6.7, "electron_masses_by_direction_mₑ": {"along b": 2.9, "at 17° from the normal to the bc plane": 13, "at 17° from c": 38}, "electron_density_of_states_mass_mₑ": 7.3, "effective_density_of_conduction_states_at_300_K_per_cm3": 4.9e+20, "distance_to_the_next_conduction_band_of_its_spin_eV": 0.1, "hole_mass_mₑ": "over 50", "hole_masses_by_direction_mₑ": {"along b": "over 50", "at 7° from the normal to the ab plane": "over 50", "at 7° from a": "over 50"}, "hole_density_of_states_mass_mₑ": 24, "effective_density_of_valence_states_at_300_K_per_cm3": 2.9e+21, "distance_to_the_next_valence_band_of_its_spin_eV": 1.52}, "ground_state": {"method": "r²SCAN+rVV10", "program": "dft", "energy_above_hull_meV_per_atom": 0, "magnetic_order": "antiferromagnetic"}, "notes_on_the_results": {"notes": ["Holes: 370 mₑ along b, 750 at 7° from the normal to the ab plane and 1800 at 7° from a, with a harmonic mean of 650. Their density-of-states mass, with all bands and valleys, is 23.7 mₑ. At the edge's own wavevector, the next band of its spin lies 1.76 eV lower. Among the states within 0.1 eV of the edge, that vertical distance falls to about 1.52 eV.", "The gap of these bands, 0.84 eV, is well under HSE06's, 2.21, so their edges may be other states than the real ones, or have other shapes.", "The magnetic cell is twice as large as the crystal's primitive cell. That folds the bands, so the next band can be the same one, brought from another wavevector.", "The remaining notes are on the crystal's structure and ground state.", "The ground state's moments on protactinium are the spins alone, without the orbital moments that spin–orbit coupling brings. The real moments on protactinium, and their order, may be quite different, or they may vanish."], "on_the_method": {"known_error": "We have no test on magnets or on bands as narrow as its electrons' and holes', whose masses depend strongly on the functional, and whose real carriers often hop as small polarons."}}, "run_times": {"this_property": ["r²SCAN+rVV10 single point with band energies, 5 runs (16 atoms, 90 k-points, spin-polarised): from 38 s (bands at 40 k-points) to 5.1 min (bands at 320 k-points) on 16 vCPUs, summing to 15 min.", "BoltzTraP2, band interpolation and Boltzmann transport (16 atoms, 14 bands, 378 irreducible k-points): 10 s on 4 vCPUs (AMD EPYC).", "Together these used 4.1 vCPU-hours."]}}